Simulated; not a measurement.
{"formula": "Sr2CoRuO6", "space_group": "C2/m", "property": "effective masses", "method": {"name": "r²SCAN+U without spin–orbit coupling or phonons, as the bare bands' conductivity masses, averaged over each edge's carriers at 300 K", "program": "The DFT code and BoltzTraP2 26.3.1", "known_error": "We have no test on magnets, whose masses depend strongly on the functional and the U."}, "notes": ["A carrier's mass is the harmonic mean over directions.", "The distance to the next band is the least at one k-point, among the states within 0.1 eV of the edge.", "The moments are held in their order, which a real crystal may have lost at 300 K. Another order, even of nearly the same energy, can halve or double a heavy mass.", "These masses can depend strongly on the U, and with the same U two codes differed by a quarter in one of our tests. Real carriers in such a crystal may hop as small polarons, which are left out.", "The remaining notes are on the crystal's structure and ground state.", "r²SCAN+U can choose the wrong magnetic order, or give one to a crystal that really has none.", "With a U, an order of the d orbitals can distort a crystal far more than it really does."], "caution": "Some of these results are doubtful; see the notes after them.", "values": {"electron_mass_mₑ": 2.1, "electron_masses_by_direction_mₑ": {"normal to the ab plane": 0.85, "along b": 4.2, "along a": 24}, "electron_density_of_states_mass_mₑ": 6.1, "effective_density_of_conduction_states_at_300_K_per_cm3": 3.8e+20, "distance_to_the_next_conduction_band_of_its_spin_eV": 0.01, "hole_mass_mₑ": 2.2, "hole_masses_by_direction_mₑ": {"along a": 1.5, "along b": 1.5, "normal to the ab plane": 39}, "hole_density_of_states_mass_mₑ": 3.0, "effective_density_of_valence_states_at_300_K_per_cm3": 1.3e+20, "distance_to_the_next_valence_band_of_its_spin_eV": 0.26}, "structure": {"cell": {"a": 7.903, "b": 8.01, "c": 5.456, "beta": 136.12}, "sites": [["Sr", "4h", 0, 0.2493, 0.5], ["Co", "2a", 0, 0, 0], ["Ru", "2b", 0, 0.5, 0], ["O", "4g", 0, 0.2575, 0], ["O", "4i", 0.2135, 0, 0.4904], ["O", "4i", 0.2884, 0, 0.0636]], "relaxed_in": "r²SCAN+U (U = 2.3 eV on Co)", "starting_structure": "a calculated one from the Alexandria database"}, "ground_state": {"method": "r²SCAN+U", "program": "dft", "energy_above_hull_meV_per_atom": 0, "magnetic_order": "antiferromagnetic", "kind_of_order_is_decided_in_this_method": false}, "notes_on_the_results": {"notes": ["The gap of these bands, 0.68 eV, is well under HSE06's, 2.16, but HSE06 can overstate the gaps of such compounds, so either may be the nearer.", "The magnetic cell is twice as large as the crystal's primitive cell. That folds the bands, so the next band can be the same one, brought from another wavevector.", "The remaining notes are on the crystal's structure and ground state.", "Against the structure on which the magnetic orders were first compared, the lowest one's relaxation strains the crystal by up to 3.3% and shifts atoms by up to 0.18 Å.", "The crystal has moments on Ru, which has no U, and in our tests on such compounds the gap in r²SCAN+U was typically a third of HSE06's.", "The ground state leaves out spin–orbit coupling, which is strong on Ru, and can change or remove the moments, and with them the order and any gap."]}, "run_times": {"this_property": ["r²SCAN+U single point with band energies, 5 runs (20 atoms, 192 k-points, spin-polarised): from 38 s (bands at 110 k-points) to 94 s (bands at 320 k-points) on 16 vCPUs (AMD EPYC), summing to 5.2 min.", "BoltzTraP2, band interpolation and Boltzmann transport (20 atoms, 12 bands, 639 irreducible k-points): 16 s on 4 vCPUs (AMD EPYC).", "Together these used 85 vCPU-minutes."]}}